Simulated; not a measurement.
{"formula": "Rb2TlNpO6", "space_group": "I4/mmm", "property": "spin–orbit splittings at the band edges", "method": {"name": "r²SCAN with spin–orbit coupling", "program": "dft", "known_error": "In our tests on 11 semiconductors with no atom heavier than tellurium, r²SCAN's split-off energies were typically 5% under the measured ones (in Carrier and Wei, arXiv:cond-mat/0403409), while its gaps are usually too narrow, and its spin splittings have had only one test against measurement (Sakano et al., arXiv:1205.3005)."}, "notes": ["The bands, and so the gap, were made self-consistent with spin–orbit coupling, with no atom moved.", "The crystal has an inversion, which with time reversal keeps every level twofold, so no band's spins are split.", "Coordinates of k are in the reciprocal axes of the conventional cell.", "The remaining notes are on the crystal's structure and ground state.", "Where empty 5f levels set the gap, that in r²SCAN can be far narrower than a hybrid functional's, and we haven't tested it against measurement.", "With spin–orbit coupling a gap in r²SCAN is usually too narrow, so it needn't be nearer the real one than the gap without."], "structure": {"cell": {"a": 6.267, "c": 8.446}, "sites": [["Rb", "4d", 0, 0.5, 0.25], ["Tl", "2a", 0, 0, 0], ["Np", "2b", 0, 0, 0.5], ["O", "4e", 0, 0, 0.2386], ["O", "8h", 0.2827, 0.2827, 0]], "relaxed_in": "r²SCAN", "starting_structure": "a calculated one from the Alexandria database"}, "values": {"r²SCAN_gap_without_the_coupling_eV": 1.3, "r²SCAN_gap_with_the_coupling_eV": 0.95, "valence_top_at": "zone-boundary point k = (0.5, 0, 0.5)", "conduction_bottom_at": "zone-boundary point k = (0, 0, 1)", "valence_spin_splitting_meV": 0, "valence_spin_splitting_coefficient_α_eV_Å": 0, "conduction_spin_splitting_meV": 0, "conduction_spin_splitting_coefficient_α_eV_Å": 0}, "ground_state": {"method": "r²SCAN", "program": "dft", "energy_above_hull_meV_per_atom": 40, "magnetic_order": "none"}, "notes_on_the_results": {"notes": ["Without the coupling, neither edge is a threefold level that lies clear of the other bands, so no split-off energy is given."]}, "run_times": {"this_property": ["r²SCAN+SOC single point with band energies (10 atoms, 75 k-points, with a search for the band edges over many further k-points): 27 s on 16 vCPUs (AMD EPYC)."]}}